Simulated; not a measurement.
{"formula": "In2SeS", "space_group": "P3m1", "property": "Bader charges", "method": {"name": "r²SCAN+rVV10, with Bader's analysis of the density", "program": "our DFT code", "known_error": "In our tests on over 100 crystals, our DFT code's and VASP's mean charges of an element differed by 0.01 e in the median, and by about 0.3 e at most, in perchlorates, where our DFT code's match a calculation with all the electrons."}, "notes": ["Sites are numbered by element in the order of the structure's list, and are given only where an element's atoms differ by 0.05 e or more.", "A Bader charge is not an oxidation state: in a salt it's usually smaller, and in an alloy it also counts how the atoms share the space.", "Our own script averages the atoms' charges, and gives any maximum of the density on a bond between two like atoms of a non-metal or metalloid to those atoms."], "caution": "The crystal's structure or ground state is in some doubt; see the notes after the results.", "structure": {"cell": {"a": 4.01, "c": 9.244}, "sites": [["In", "1a", 0, 0, 0], ["In", "1b", "1/3", "2/3", 0.4262], ["Se", "1a", 0, 0, 0.5609], ["S", "1b", "1/3", "2/3", 0.1664]], "relaxed_in": "r²SCAN+rVV10", "starting_structure": "a calculated one from the Alexandria database"}, "values": {"mean_charges_e": {"In": 0.89, "Se": -0.77, "S": -1.01}, "charges_of_unlike_sites_e": {"In1": 0.62, "In2": 1.16}, "mean_basin_volumes_Å3": {"In": 28.8, "Se": 37.9, "S": 30.5}}, "ground_state": {"method": "r²SCAN+rVV10", "program": "our DFT code", "energy_above_hull_meV_per_atom": 159, "magnetic_order": "none"}, "notes_on_the_results": {"notes": ["The basins leave out 2% of the cell, where the density is under 0.001 electrons per bohr³.", "The remaining notes are on the crystal's structure and ground state.", "At its size, the gap in r²SCAN+rVV10 is typically 20 to 40% too narrow, by our tests, and can be under half the real one."]}, "run_times": {"this_property": ["Our DFT code, r²SCAN+rVV10 single point with Bader charges (4 atoms, 324 k-points): 11 s on 4 vCPUs (AMD EPYC)."]}}